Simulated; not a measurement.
{"subject": "Diffusion of one Os adatom on bare TiC(100)", "series": ["Adatoms on bare TiC(100), in which the adatom changes", "Os adatoms on bare faces of compounds and semiconductors, in which the substrate changes"], "substrate": "The cell has Ti₃₆C₃₆ and one adatom, in 9.17 × 9.17 Å at 90°, and is 22.0 Å high. The slab was cut from the bulk crystal, with 4 atomic layers. The lowest 2 are held at the bulk's places. Its lattice constants are r²SCAN+rVV10's. The clean slab was relaxed in each semilocal method, also from one random shake, which found nothing lower by over 0.02 eV.", "method": {"r²SCAN+rVV10": "Plane-wave PAW in the DFT code, with a cutoff of 570 eV (the middle of a smooth one), 4 × 4 k-points shifted off Γ, Gaussian smearing of 0.15 eV extrapolated to zero, and a dipole correction. Spin is collinear, with a free moment. Each site and saddle is converged to 0.03 eV/Å on DFT's own forces, and each saddle's DFT curvature along its path is negative or nearly zero, unless a doubt says otherwise. Forces had an SCF tolerance of 1e-6 eV an atom, which is looser than the default. Each energy had the default, and the program's search for lower electronic states.", "rev-vdW-DF2": "Converged in the same way in the same cell, with a cutoff of 420 eV. Its points began at r²SCAN+rVV10's, and it had no search of its own for other sites or paths.", "RPBE": "Converged in the same way in the same cell, with a cutoff of 420 eV. Its points began at r²SCAN+rVV10's, and it had no search of its own for other sites or paths.", "search": "The learned potential PET-MAD-S v1.6.0 and then PET-OMat-S v1.0.0, corrected to this case's 14 r²SCAN+rVV10 points, proposed the structures. From 6 unlike places it found 2 sites and traced 3 paths between sites. Exchange with the surface's atoms isn't covered. Every energy here is DFT's, but which sites a saddle joins, and the stability of each point in other directions, rest on that corrected potential.", "left_out": "The energies have no zero-point or thermal part, and no spin–orbit coupling. The cell is neutral, and the surface has no defects but those named."}, "known_errors": ["Against 87 measured barriers on flat faces, mostly of metals, r²SCAN+rVV10's median error is 26% (0.08 eV), more often too high than too low, which misses our mark of 20%. Between cases that share an adatom or a substrate and differ by over 0.1 eV, it has the right order in 169 of 186 pairs, with a mean error of 47% of the mean difference. The measurements have errors too, and those of different laboratories sometimes differ severalfold. Only 9 of them aren't on metals (Ge(001), Si(001), TiO2(110), graphene), and there the median error is 31% (0.09 eV), or 26% in PBEsol.", "Against 26 measured adsorption energies of metal atoms, nearly all on metals, r²SCAN+rVV10's median error is 26% (0.53 eV; always guessing the measured median gives 15%), and it binds too strongly in 21. That misses our mark of 10%.", "A harder search from other starts, begun on another potential, was made for 19 random cases of this sort (4 slower ones, on the less symmetric faces above all, had not ended, and may do worse). It changed 1 of 18 barriers by over 0.03 eV (+0.12 eV), and 3 more had a value in only one of the searches. Rearranged structures are only met by chance, and it met one over 0.1 eV below the usual search's lowest in 4 of those cases. In one its lowest site was 0.1 eV (3%) lower.", "Thicker or wider slabs of this sort weren't tried with an adatom."], "meanings": "An adsorption energy is from the clean slab and the free atom, and is negative where the atom binds. A barrier for hopping is the highest saddle on the lowest route that was found from the adatom's lowest site to a copy of it, less that site's energy. A structure counts as rearranged, and not as a site, if an atom of the slab has left its place, or if the adatom lies over 2 Å below where it would touch the slab from above (by covalent radii).", "energies_eV": {"barrier for hopping, in the easiest direction": {"r²SCAN+rVV10": 0.666, "rev-vdW-DF2": 0.575, "RPBE": 0.676}, "adsorption energy": {"r²SCAN+rVV10": -5.147, "rev-vdW-DF2": -5.457, "RPBE": -4.47}}, "agreement_between_methods": ["The barrier for hopping spans 0.101 eV among these 3 methods, or 16% of their mean size.", "The adsorption energy spans 0.987 eV among these 3 methods, or 20% of their mean size.", "They agree on the sign of each energy that more than one of them gives."], "rates_per_second": {"about": "At 25, 100, 250 and 400 °C, for crossing one copy of that saddle from the site that its barrier counts from, by transition-state theory with no tunnelling or recrossing. Every method takes r²SCAN+rVV10's prefactors, which treat the adatom alone, on a held slab, as a quantum harmonic oscillator. The prefactors haven't been checked against measurements, and an error of 0.1 eV in a barrier changes a rate 49-fold at 25 °C and 5.6-fold at 400 °C.", "hopping, in the easiest direction": {"prefactor": "5.3e12, 5.2e12, 5.2e12, 5.2e12 (from vibrations of 3.3, 3.7 and 5.7 THz at the site, and 2.3 and 5.8 THz across the saddle)", "r²SCAN+rVV10": "2.9e1, 5.3e3, 2.0e6, 5.3e7", "rev-vdW-DF2": "1.0e3, 8.9e4, 1.5e7, 2.6e8", "RPBE": "2.0e1, 3.9e3, 1.6e6, 4.5e7", "fastest_over_slowest": "51, 23, 9.4, 5.7"}}, "routes_in_r²SCAN+rVV10": {"barrier for hopping, in the easiest direction": "Routes of this height span the whole plane. On the corrected potential one of them has 2 moves, of 1.5 and 1.5 Å, and advances by (0.0, 3.1) Å."}, "sites_and_saddles_in_r²SCAN+rVV10": {"lowest site": {"nearest_neighbours_A": "2 C at 1.95, 2 Ti at 2.42", "height_over_the_clean_slab's_outermost_atom_A": 1.55, "most_displaced_atom_of_the_slab": "C, by 0.30 Å", "adatom's_Bader_charge_e": 0.1, "adatom's_Hirshfeld_moment_muB": 1.18, "cell's_moment_muB": 1.68, "change_in_the_work_function_eV": -0.45, "atoms_around_the_adatom_A": "Os 0.00 0.00 0.00; C 1.50 0.00 -1.25; C -1.50 0.00 -1.25; Ti 0.00 1.73 -1.69; Ti 0.00 -1.73 -1.69; C -1.54 3.10 -1.57; C 1.54 3.10 -1.57; C -1.54 -3.10 -1.57; C 1.54 -3.10 -1.57; Ti 3.08 1.56 -1.63; Ti -3.08 -1.56 -1.63; Ti -3.08 1.56 -1.63; Ti 3.08 -1.56 -1.63; C 0.00 1.52 -3.74; C 0.00 -1.52 -3.74; Ti -1.52 0.00 -3.77; Ti 1.52 0.00 -3.77"}, "saddle of the hop": {"energy_over_the_lowest_site_eV": 0.666, "nearest_neighbours_A": "1 C at 1.84, 2 Ti at 2.57", "height_over_the_clean_slab's_outermost_atom_A": 1.71, "most_displaced_atom_of_the_slab": "Ti, by 0.10 Å", "adatom's_Bader_charge_e": -0.17, "adatom's_Hirshfeld_moment_muB": 1.76, "cell's_moment_muB": 2.23, "change_in_the_work_function_eV": -0.48, "adatom's_rough_share_of_the_motion_along_the_path": 0.84, "atoms_around_the_adatom_A": "Os 0.00 0.00 0.00; C -0.72 0.00 -1.69; Ti 0.89 1.62 -1.79; Ti 0.89 -1.62 -1.79; C 2.38 0.00 -1.65; Ti -2.25 1.58 -1.79; Ti -2.25 -1.58 -1.79; C -0.69 -3.09 -1.72; C -0.69 3.09 -1.72; Ti -0.68 0.00 -3.90; C -3.75 0.00 -1.70"}, "other site 1": {"energy_over_the_lowest_site_eV": 0.574, "nearest_neighbours_A": "1 C at 1.81, 4 Ti at 2.87", "height_over_the_clean_slab's_outermost_atom_A": 1.72, "most_displaced_atom_of_the_slab": "C, by 0.09 Å", "adatom's_Bader_charge_e": -0.25, "adatom's_Hirshfeld_moment_muB": 1.79, "cell's_moment_muB": 2.14, "change_in_the_work_function_eV": -0.54, "atoms_around_the_adatom_A": "Os 0.00 0.00 0.00; C 0.00 0.00 -1.81; Ti -1.58 -1.58 -1.80; Ti -1.58 1.58 -1.80; Ti 1.58 -1.58 -1.80; Ti 1.58 1.58 -1.80; C 0.00 -3.08 -1.72; C -3.08 0.00 -1.72; C 3.08 0.00 -1.72; C 0.00 3.08 -1.72; Ti 0.00 0.00 -3.93"}}, "clean_surface": {"work_function_eV": {"r²SCAN+rVV10": 4.51, "rev-vdW-DF2": 4.66, "RPBE": 4.27}, "top_layer's_d_band_centre_from_the_Fermi_level_eV": {"r²SCAN+rVV10": {"Ti": 1.91}}}, "free_atom": {"moment_muB": {"r²SCAN+rVV10": 4.0, "rev-vdW-DF2": 4.0, "RPBE": 4.0}}, "run_times": ["r²SCAN+rVV10 relaxation of a clean slab (72 atoms): 227 s on 16 vCPUs (AMD EPYC).", "search for sites and paths on the learned potential PET-MAD-S v1.6.0 (73 atoms): 63 s on 8 vCPUs (Intel Xeon).", "r²SCAN+rVV10 single points that steer the search in the DFT code, 3 runs (73 atoms): 14 to 25 s each on one H100.", "search for sites and paths on the learned potential PET-OMat-S v1.0.0, corrected to the DFT points so far, 3 runs (73 atoms): 65 to 131 s each on 8 vCPUs (AMD EPYC, Intel Xeon).", "r²SCAN+rVV10 points that settle a minimum, and its search for lower states, in the DFT code, 2 runs (73 atoms): 38 to 61 s each on one H100.", "r²SCAN+rVV10 points that settle a saddle, and its search for lower states, in the DFT code (73 atoms): 56 s on one H100.", "r²SCAN+rVV10 single point of a clean slab, with the search for lower states, in the DFT code (72 atoms): 301 s on 16 vCPUs (AMD EPYC).", "r²SCAN+rVV10 states of a free atom in the DFT code (1 atoms): 363 s on 8 vCPUs (AMD EPYC).", "r²SCAN+rVV10 single points for the adatom's vibrations in the DFT code, 2 runs (73 atoms): 39 to 47 s each on one H100.", "rev-vdW-DF2 relaxation of a clean slab, 2 runs (72 atoms): 14 to 147 s each on 16 vCPUs (AMD EPYC).", "rev-vdW-DF2 single point of a clean slab, with the search for lower states, in the DFT code (72 atoms): 226 s on 16 vCPUs (Intel Xeon).", "rev-vdW-DF2 states of a free atom in the DFT code (1 atoms): 43 s on 8 vCPUs (AMD EPYC).", "rev-vdW-DF2 points that settle a minimum, and its search for lower states, in the DFT code (73 atoms): 33 s on one H100.", "rev-vdW-DF2 points that settle a saddle, and its search for lower states, in the DFT code (73 atoms): 57 s on one H100.", "RPBE relaxation of a clean slab, 2 runs (72 atoms): 15 to 129 s each on 16 vCPUs (AMD EPYC).", "RPBE single point of a clean slab, with the search for lower states, in the DFT code (72 atoms): 181 s on 16 vCPUs (Intel Xeon).", "RPBE states of a free atom in the DFT code (1 atoms): 55 s on 8 vCPUs (AMD EPYC).", "RPBE points that settle a minimum, and its search for lower states, in the DFT code (73 atoms): 40 s on one H100.", "RPBE points that settle a saddle, and its search for lower states, in the DFT code (73 atoms): 57 s on one H100."]}